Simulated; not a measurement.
{"formula": "Na3OBr", "space_group": "Pm-3m", "property": "relaxed structure and formation energy", "method": {"name": "r²SCAN", "program": "dft", "known_error": "On oxides and halides in our tests, it missed measured formation enthalpies by 0.07 eV per atom and volumes by 1% on average. Its competing phases and elements may have used any of our builds. Put on one zero, their energies agreed within 0.13 meV per atom in nine of ten, but about one magnetic run in fifty ended in another state."}, "notes": ["A learned potential took the relaxation's first steps, and DFT finished it. No distortion of lower symmetry was looked for, except any that an order of spins or orbitals brings, so the crystal may be unstable against one.", "The hull is built from a list of measured and predicted phases of these elements, in the same method. Most of those were relaxed by a learned potential and then loosely by DFT, which in a few left the potential's cell as it was.", "The formation energy is relative to bcc Na, O₂ molecules and solid Br₂.", "Our list of phases has no other structure of this formula, so none was compared.", "The relaxed crystal is itself among the listed phases, one from the Materials Project.", "The gap in r²SCAN is typically 20 to 30% too narrow, by our tests."], "values": {"formation_energy_eV_per_atom": -1.559, "energy_above_hull_meV_per_atom": 0, "cohesive_energy_eV_per_atom": 3.04, "band_gap_eV": 2.61, "gap_is_direct": true, "least_direct_gap_eV": 2.61, "density_g_per_cm3": 2.93, "volume_Å3_per_atom": 18.66, "magnetic_order": "none", "dimensions_of_bonding": 3, "is_polar": false, "nearest_neighbours_Å": {"Na–O": 2.27, "Na–Br": 3.21}, "neighbours": {"Na": "2 O at 2.27 Å (180° apart), 8 Na at 3.21 Å and 4 Br at 3.21 Å [NaO₂Br₄ octahedron]", "O": "6 Na at 2.27 Å", "Br": "12 Na at 3.21 Å"}, "lowest_mixture_of_other_formulas": [{"formula": "Na10O3Br4", "space_group": "I4/mmm", "share_of_atoms": 0.85, "formation_energy_eV_per_atom": -1.587, "structure_is_from": "Alexandria"}, {"formula": "Na2O", "space_group": "Fm-3m", "share_of_atoms": 0.15, "formation_energy_eV_per_atom": -1.356, "structure_is_from": "the Materials Project"}], "energy_above_that_mixture_meV_per_atom": -6}, "structure": {"cell": {"a": 4.536}, "sites": [["Na", "3c", 0, 0.5, 0.5], ["O", "1b", 0.5, 0.5, 0.5], ["Br", "1a", 0, 0, 0]], "relaxed_in": "r²SCAN", "before_relaxation": {"source": "a calculated one from the Materials Project", "space_group": "Pm-3m", "cell": {"a": 4.533}, "sites": [["Na", "3c", 0, 0.5, 0.5], ["O", "1b", 0.5, 0.5, 0.5], ["Br", "1a", 0, 0, 0]]}}, "notes_on_the_results": {"notes": ["Through its 2 O and 4 Br, Na shares faces with 8 Na, edges with 4 Na, and corners with 22 Na (Na–O/Br–Na 120 to 180°).", "No moments survive from a start with parallel spins.", "The band gap is direct, at Γ."]}, "run_times": {"relaxation_and_ground_state": ["The learned potential PET-MAD, first guess at the structure, which DFT may not use (5 atoms): 10 s on 4 vCPUs (AMD EPYC).", "r²SCAN single point, 2 runs (5 atoms): 3 s (5×5×5 k-mesh, spin-polarised) and 4 s (500 k-points) on 4 vCPUs.", "r²SCAN relaxation (5 atoms, 5×5×5 k-mesh, 4 steps): 4 s on 4 vCPUs (AMD EPYC).", "r²SCAN single point with band energies, 2 runs (5 atoms, 5×5×5 k-mesh): 4 s (bands at 3 k-points) and 5 s (bands at 51 k-points) on 4 vCPUs (Intel Xeon).", "Together these used 2.0 vCPU-minutes."]}}